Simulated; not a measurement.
{"formula": "BaAu2O4", "space_group": "I4_1/a", "property": "point defect", "of": {"defect": "La on Ba's site"}, "method": {"name": "HSE06 supercell at one k-point, with the atoms held where r²SCAN left them after a search in PBEsol, and corrected for its size", "program": "VASP 6.6.1, with our DFT code for the band gap and the permittivities, and pydefect 0.10.1 for the correction", "known_error": "Twenty donors' levels were 0.13 eV from measured ones on average, but the eight deeper than 0.1 eV were 0.3 off and the worst 1.2."}, "notes": ["Charges from +1 to −1 were calculated, in a supercell of 70 atoms whose images lie 10.3 Å apart. There, at one mean-value k-point, away from Γ, VASP relaxed ten defect structures with PBEsol, and then, with r²SCAN, the best at each charge that the defect held. A relaxation stops, often at its first step in the second functional, once it is predicted to gain under 4 meV more in the first or 8 meV in the second, and that gain is counted. One that runs out of steps may have up to 50 meV left. The size correction (after Kumagai and Oba) uses a static permittivity of 9.5 to 11.4 by axis.", "Only the nearest neighbours are listed, so longer bonds may be left out.", "The remaining notes are on the crystal's structure and ground state.", "In our tests on compounds of Rh, Ir, Pd, Pt or Au with oxygen or a halogen, the gap in r²SCAN was typically 30 to 50% narrower than HSE06's, which may itself be too wide."], "caution": "Some of these results are doubtful; see the notes after them.", "structure": {"origin_choice": 2, "cell": {"a": 6.472, "c": 10.27}, "sites": [["Ba", "4a", 0, 0.25, 0.125], ["Au", "8d", 0, 0, 0.5], ["O", "16f", 0.1491, 0.0153, 0.3291]], "relaxed_in": "r²SCAN", "starting_structure": "a measured one from the Crystallography Open Database"}, "values": {"host_band_gap_eV": 3.1, "stable_charges": [1, 0], "further_charges_may_be_stable": true, "transition_levels": [{"charges": "+1/0", "above_valence_band_eV": 2.52, "below_conduction_band_eV": 0.58}]}, "ground_state": {"method": "r²SCAN", "program": "our DFT code", "energy_above_hull_meV_per_atom": 0, "magnetic_order": "none"}, "notes_on_the_results": {"notes": ["VASP then ran HSE06 on two of the defect's structures and on the perfect cell, with the atoms held. Those are the states that were stable in r²SCAN or might become so, with any other spin that lay lowest in PBEsol but that neither of the two could hold, and the hybrid hasn't tested any other charge. The valence-band top is the perfect cell's highest level, moved by r²SCAN's step from its k-point to the true top, and the gap of 3.1 eV is HSE06's by our DFT code. These values leave out spin–orbit coupling, which narrows the ground state's gap by 0.09 eV.", "As the Fermi level rises through the gap, the defect's charge goes from +1 to 0. (+1/0) lies 2.52 eV above the valence-band top and 0.58 eV below the conduction-band bottom. No negative state was found to be stable in the gap (but no starting structure put a second electron into the first one's distortion).", "Counting from the valence-band top, the study from r²SCAN's energies, in the same gap, has (+1/0) at 2.36 eV. That study's energy at a charge of 0 isn't plain r²SCAN's, whose self-interaction tends to spread a carrier. The trapped electron's energy is taken from its orbital, as calculated in the same structure without that carrier. Not all of that study's levels are settled.", "At a charge of +1, it has 8 O at 2.55 to 2.61 Å, where Ba had 8 O at 2.77 Å. At a charge of 0, with one unpaired electron and 49% of the atoms' spin on one Au, it has 8 O at 2.46 to 2.66 Å, where Ba had 8 O at 2.77 Å.", "With self-interaction taken out, the study in r²SCAN traps an electron 0.74 eV from the conduction-band bottom, at a charge of 0. Methods can differ by half an eV or more on such a carrier, even on one structure.", "Where La has a partly filled d or f shell, its levels are less sure, since its structures and spins come from semilocal functionals, and a hybrid too can misplace such a shell. At a charge of −1 the extra electrons spread widely from each of the search's usual starting structures that settled in PBEsol, whose conduction band lies too low. A DX centre isn't ruled out.", "HSE06 often makes so wide a gap too narrow, by a few tenths of an eV or, in the widest, by over 2 eV, so levels may lie further from one edge or both than is given, and one just inside the true gap may be missed."]}, "run_times": {"this_property": ["Our DFT code, r²SCAN single point (14 atoms, 4×4×4 k-mesh): 10 s on 4 vCPUs (AMD EPYC).", "Our DFT code, HSE06 single point with band energies (14 atoms, 4×4×4 k-mesh, bands at 2 k-points): 59 s on 16 vCPUs (AMD EPYC).", "Our DFT code, r²SCAN single point with band energies (14 atoms, 5×5×5 k-mesh, bands at 4 k-points): 13 s on 4 vCPUs (AMD EPYC).", "Our DFT code, r²SCAN DFPT Γ-point phonons, permittivity and Born charges with their ground state (14 atoms, 75 k-points, further k-points of its own for the field's response): 1.7 min on 4 vCPUs (Intel Xeon Platinum 8375C).", "pydefect, finite-size charge corrections, 18 runs: 2 to 3 s each on 4 vCPUs (AMD EPYC), summing to 42 s.", "Its runs, timed or not, include those on the perfect crystal, and the semilocal search for the defect's structures."]}}